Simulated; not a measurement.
{"fragment": "MoO(NH)Cl", "formula": "MoHNOCl", "face": "β-Mo₂N(001)", "about": "Part of a network of reactions for the thermal atomic layer deposition of Mo2N on itself. The slab was cut from the crystal at rev-vdW-DF2's lattice (a = 4.244, c = 7.987 Å), and is 10.3 Å thick, with its lowest 67% of atoms held and Mo and N outermost. In rev-vdW-DF2 it had the lowest surface energy of 12 endings with the film's own formula, of 8 low-index faces that aren't polar, each in its smallest cell. In rev-vdW-DF2's tests of this slab with Cl, CO and an adatom, a finer k-mesh than the energies' moved an energy of adsorption by up to 0.03 eV (1.3%), a wider cell (where the site was the same) by 0.01 eV (0.4%), and more held layers by 0.01 eV (0.6%), where the percentages are of those energies' mean size. In rev-vdW-DF2 3.5% of the bulk crystal's phonon modes are imaginary, down to 125i cm⁻¹, so it may distort, though this slab didn't. By that functional's static energies this ending would take up more N wherever the film is stable, so a lone fragment here binds to a face that would probably be partly covered. Vibrations are taken on a rigid slab, so by the reduced mass the stretch of a bond to one of its N, other than H's, can be a quarter or more too low. The film is taken to be this form of the crystal, though it may grow in another, or be amorphous.", "method": "Plane-wave PAW DFT. rev-vdW-DF2 made the structures and vibrations, from starts that learned potentials proposed, and r²SCAN+rVV10, optB88-vdW and RPBE are single points on those structures. optB88-vdW is close kin to rev-vdW-DF2, so their agreement shows little, and RPBE has no dispersion, so it binds large fragments too weakly. A star marks what is adsorbed. Each fragment is alone in its cell on a clean face, where a film that grows is crowded and rough. Energies are electronic, with no zero-point energy unless they say so. The slab is Mo72N36, with its lowest 72 atoms held, in a cell of 1.08 nm² by 27.5 Å, with a dipole correction. Its k-mesh is 2×2 shifted for structures and 3×3 shifted for energies, which are extrapolated from a Gaussian smearing of 0.2 eV. Each energy had a search for lower electronic states. rev-vdW-DF2's also tested for a magnet, and the other methods have spin only where it found one. Free molecules and solids were relaxed in rev-vdW-DF2 too, in cells and meshes of their own, and each method has one cutoff for them and the slab. Atoms count as bonded within 1.22 times the sum of their covalent radii plus 0.1 Å, and hollows of different stacking aren't told apart. Wavenumbers are with the slab held still, so by the reduced mass the stretch of a bond to one of its atoms is too low, by up to about half where that atom is much the lighter.", "search": "The learned potential PET-MAD relaxed 112 starts, which were made by docking it at random sites. It then tried 64 changes to the lowest. Another learned potential relaxed 144 more starts. DFT relaxed 5 of the proposed structures.", "known_errors": ["Against 9 binding energies of H, O and small molecules on Ru, Rh and Ir, derived from measurements, the mean absolute error was 0.33 eV (29% of the mean size) in rev-vdW-DF2, 0.49 (43%) in r²SCAN+rVV10, 0.33 (29%) in optB88-vdW and 0.29 (25%) in RPBE. In rev-vdW-DF2, all of them were too strong. RPBE's error is mostly that of NH₃ and two alkanes, which it binds too weakly or not at all. In rev-vdW-DF2, 7 differences between them of over 0.2 eV (0.61 on average) were 25% off, and 100% had the right sign. So rev-vdW-DF2 missed our pass mark (0.2 eV and 25%, with differences under 50% off and 85% right in sign). Trends between faces are barely tested. No measured case had a halogen, a precursor or a large ligand, or was on Mo or a compound.", "In all 26 whole reactions that were checked against tabulated enthalpies (of metal halides, carbonyls and RuO₄), all four methods put the way from the gaseous precursor to the film too far uphill, by a mean 1.6 to 1.9 eV a molecule (47% to 57% of the mean size). Their spread doesn't show this error, and how it's shared among the steps is unknown.", "A random 75 early fragments were searched again, about three times as hard and from another seed. In rev-vdW-DF2 that found a state over 0.1 eV lower (3% of a mean formation energy) in 6 of them, by at most 0.8 eV. The larger ones among them had had about 50 to 65 starts on PET-MAD, where later ones have 112."], "first_starts_that_became_something_else_on_PET-MAD": {"MoONCl* + H*": 4, "MoO(NH)* + Cl*": 1}, "formation_energy_eV": {"reaction": "Mo(solid) + HCl(g) + NH3(g) + H2O(g) → MoO(NH)Cl* + 2.5 H2(g)", "rev-vdW-DF2": -2.92, "r²SCAN+rVV10": -3.04, "optB88-vdW": -3.19, "RPBE": -1.74, "range": "1.45 eV, 53% of their mean size (0.27 eV without RPBE)", "signs": "agree"}, "in_rev-vdW-DF2": {"bonded": "Mo to 4 Mo; Cl to 1 Mo; N to 1 Mo; O to 1 Mo", "bonds_to_the_slab_Å": {"Mo1–Mo(s)": [2.75, 2.76, 2.91, 3.05], "Cl2–Mo(s)": [2.54], "N3–Mo(s)": [2.01], "O5–Mo(s)": [2.05]}, "own_bonds_Å": {"Mo1–Cl2": 2.44, "Mo1–N3": 1.88, "N3–H4": 1.03, "Mo1–O5": 1.82}, "bader_charge_e": -1.06, "bader_charges_e": {"Mo1": 1.28, "Cl2": -0.6, "N3": -1.12, "H4": 0.37, "O5": -0.98}, "work_function_eV": {"clean": 4.15, "with_it": 4.19}, "d_band_centre_of_the_bonded_atoms_when_clean_eV": -0.3, "largest_move_of_a_slab_atom_Å": 0.14, "wavenumbers_cm-1": "88 95 114 182 192 208 277 308 389 437 506 683 726 773 3336", "poses_and_their_eV_above_it_on_the_structures_mesh": [["Mo to 4 Mo; Cl to 1 Mo; N to 1 Mo; O to 1 Mo", 0.0], ["Mo to 3 Mo; N to 1 Mo; O to 1 Mo", 0.06], ["Mo to 4 Mo; Cl to 1 Mo; N to 1 Mo; O to 1 Mo", 0.19], ["Mo to 4 Mo and 1 N; Cl to 1 Mo; N to 2 Mo", 0.41]], "structure_Å": "Mo1 0.00 0.00 1.76; Cl2 1.31 -1.97 2.33; N3 1.39 1.26 1.76; H4 1.43 2.04 2.43; O5 -1.52 1.00 1.89; Mo(s) 1.41 1.26 -0.25; Mo(s) -1.53 -1.65 -0.30; Mo(s) 1.33 -1.70 -0.20; Mo(s) -1.57 1.20 -0.15"}, "run_times": ["a search for a fragment's poses with the learned potential PET-MAD (113 atoms): 1,076 s on 16 vCPUs (Intel Xeon).", "relaxations with a learned potential, and not DFT (113 atoms): 20 s on one shared H100.", "rev-vdW-DF2 relaxation of a slab, 6 runs (108 to 113 atoms): 56 to 307 s each on 16 vCPUs (AMD EPYC).", "rev-vdW-DF2 single point on a slab, with a search for lower electronic states, 3 runs (108 to 113 atoms): 31 to 1,487 s each on 16 vCPUs (AMD EPYC, Intel Xeon).", "r²SCAN+rVV10 single point on a slab, with a search for lower electronic states, 2 runs (108 to 113 atoms): 227 to 456 s each on 16 vCPUs (AMD EPYC, Intel Xeon).", "optB88-vdW single point on a slab, with a search for lower electronic states, 2 runs (108 to 113 atoms): 95 s each on 16 vCPUs (AMD EPYC, Intel Xeon).", "RPBE single point on a slab, with a search for lower electronic states, 2 runs (108 to 113 atoms): 120 to 122 s each on 16 vCPUs (Intel Xeon).", "rev-vdW-DF2 force constants of an adsorbate by finite differences in the DFT code (113 atoms): 690 s on 16 vCPUs (AMD EPYC)."]}